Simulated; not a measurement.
{"formula": "BaCu4SeS2", "space_group": "P4/mmm", "property": "relaxed structure and formation energy", "method": {"name": "r²SCAN", "program": "dft", "known_error": "On compounds other than oxides and halides in our tests, it missed measured formation enthalpies by 0.06 eV per atom and volumes by 1.6% on average. Its competing phases and elements may have used any of our builds. Put on one zero, their energies agreed within 0.13 meV per atom in nine of ten, but about one magnetic run in fifty ended in another state."}, "notes": ["A learned potential took the relaxation's first steps, and DFT finished it. No distortion of lower symmetry was looked for, except any that an order of spins or orbitals brings, so the crystal may be unstable against one.", "The hull is built from a list of measured and predicted phases of these elements, in the same method. Most of those were relaxed by a learned potential and then loosely by DFT, which in a few left the potential's cell as it was.", "In our tests the cohesive energies of 22 transition metals missed by 0.4 eV per atom on average, and a compound carries its elements' errors in proportion.", "The formation energy is relative to bcc Ba, fcc Cu, trigonal Se and orthorhombic S₈.", "Our list of phases has no other structure of this formula, so none was compared.", "r²SCAN puts Cu's and Ag's filled d levels too high, so such a compound's gap is typically 0.6 to 1.1 eV too narrow, and can close."], "caution": "Some of these results are doubtful; see the notes after them.", "values": {"formation_energy_eV_per_atom": -0.71, "energy_above_hull_meV_per_atom": 61, "cohesive_energy_eV_per_atom": 3.97, "band_gap_eV": 0.18, "gap_is_direct": true, "least_direct_gap_eV": 0.18, "density_g_per_cm3": 6.17, "volume_Å3_per_atom": 17.99, "magnetic_order": "none", "dimensions_of_bonding": 3, "is_polar": false, "nearest_neighbours_Å": {"Cu–S": 2.34, "Cu–Se": 2.55, "Ba–S": 3.29}, "neighbours": {"Ba": "8 S at 3.29 Å [BaS₈ cube]", "Cu": "2 S at 2.34 Å, 2 Se at 2.55 Å and 4 Cu at 2.77 Å [CuS₂Se₂ tetrahedron, angles 100 to 113°]", "Se": "8 Cu at 2.55 Å", "S": "4 Cu at 2.34 Å and 4 Ba at 3.29 Å"}, "shortest_distances_of_other_pairs_Å": {"Ba–Cu": 3.64, "Ba–Ba": 3.91}, "lowest_mixture_of_other_formulas": [{"formula": "BaCu3S3", "space_group": "Pm-3n", "share_of_atoms": 0.525, "formation_energy_eV_per_atom": -0.911, "structure_is_from": "Alexandria"}, {"formula": "Ba4Cu11Se8S2", "space_group": "Pm", "share_of_atoms": 0.312, "formation_energy_eV_per_atom": -0.9, "structure_is_by_analogy": true}, {"formula": "Cu", "share_of_atoms": 0.1}, {"formula": "Cu3Se2", "space_group": "P-42_1m", "share_of_atoms": 0.062, "formation_energy_eV_per_atom": -0.191, "structure_is_from": "the Materials Project"}], "energy_above_that_mixture_meV_per_atom": 61}, "structure": {"cell": {"a": 3.911, "c": 9.409}, "sites": [["Ba", "1a", 0, 0, 0], ["Cu", "4i", 0, 0.5, 0.3267], ["Se", "1b", 0, 0, 0.5], ["S", "2h", 0.5, 0.5, 0.1897]], "relaxed_in": "r²SCAN", "before_relaxation": {"source": "a calculated one from the Alexandria database", "space_group": "P4/mmm", "cell": {"a": 3.943, "c": 9.458}, "sites": [["Ba", "1a", 0, 0, 0], ["Cu", "4i", 0, 0.5, 0.325], ["Se", "1b", 0, 0, 0.5], ["S", "2h", 0.5, 0.5, 0.1888]]}}, "notes_on_the_results": {"notes": ["With a gap as narrow as this crystal's, r²SCAN can put the wrong valley lowest, as it does in Ge.", "Through its 8 S, Ba shares faces with 4 Ba, edges with 4 Ba and 8 Cu, and corners with 16 Cu. Through its 2 Se and 2 S, Cu shares edges with 2 Ba and 5 Cu, and corners with 4 Ba and 10 Cu (Cu–S/Se–Cu 100 to 180°).", "No moments survive from a start with parallel spins.", "The band gap is direct, at Γ."]}, "run_times": {"relaxation_and_ground_state": ["The learned potential PET-MAD, first guess at the structure, which DFT may not use (8 atoms): 16 s on 4 vCPUs (AMD EPYC).", "r²SCAN single point, 4 runs (8 atoms): from 6 s (100 k-points, light settings) to 8 s (100 k-points, spin-polarised, light settings) on 4 vCPUs (AMD EPYC), summing to 29 s.", "r²SCAN relaxation (8 atoms, 128 k-points, 6 steps): 19 s on 4 vCPUs (AMD EPYC).", "r²SCAN single point with band energies, 4 runs (8 atoms, 144 k-points): from 7 s (bands at 10 k-points) to 16 s (bands at 104 k-points) on 4 vCPUs (AMD EPYC), summing to 38 s.", "Together these used 6.8 vCPU-minutes."]}}